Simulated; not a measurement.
{"formula": "CaLa2CoO6", "space_group": "P-1", "property": "band gap", "method": {"name": "HSE06, without phonons or spin–orbit coupling", "program": "dft", "known_error": "In our tests on 44 magnetic insulators of 3d metals, HSE06 missed the measured gap, mostly an edge of absorption, by 0.7 eV on average, and was usually too wide."}, "notes": ["The least direct gap is taken within one spin.", "Excitations within a partly filled d shell can absorb light far below this gap.", "The remaining notes are on the crystal's structure and ground state.", "The crystal's structure is within 0.1 Å of space group R-3.", "r²SCAN+U can choose the wrong magnetic order, or give one to a crystal that really has none.", "With a U, an order of the d orbitals can distort a crystal far more than it really does."], "caution": "The crystal's structure or ground state is in some doubt; see the notes after the results.", "values": {"band_gap_eV": 3.03, "gap_type": "between opposite spins", "valence_top_at": "Γ", "conduction_bottom_at": "Γ", "least_direct_gap_eV": 3.16, "least_direct_gap_at": "Γ", "sizes_of_the_largest_moments_within_atomic_spheres_μB": {"Co": 1.02}}, "structure": {"cell": {"a": 5.551, "b": 5.563, "c": 5.579, "alpha": 62.19, "beta": 62.28, "gamma": 62.32}, "sites": [["Ca", "1a", 0, 0, 0], ["La", "2i", 0.2567, 0.2565, 0.259], ["Co", "1h", 0.5, 0.5, 0.5], ["O", "2i", 0.1897, 0.7166, 0.3548], ["O", "2i", 0.2851, 0.6431, 0.8128], ["O", "2i", 0.3557, 0.1887, 0.7104]], "relaxed_in": "r²SCAN+U (U = 2.3 eV on Co)", "starting_structure": "a calculated one from the Materials Project"}, "ground_state": {"method": "r²SCAN+U", "program": "dft", "energy_above_hull_meV_per_atom": 43, "band_gap_eV": 1.97, "magnetic_order": "ferromagnetic", "kind_of_order_is_decided_in_this_method": false}, "notes_on_the_results": {"notes": ["The valence top is in the majority spin, and the conduction bottom in the other.", "The remaining notes are on the crystal's structure and ground state.", "The crystal's relaxation began in space group R-3 with 10 atoms in the primitive cell, and didn't keep that symmetry.", "The magnetic order is undecided, since the lowest states are too close to rank with confidence.", "The gap depends on the order: in r²SCAN+U and on the same k-points, another state, with opposed spins and no net moment, has a gap that is 0.06 eV wider."]}, "run_times": {"this_property": ["HSE06 single point with band energies (10 atoms, 60 k-points, bands at 8 k-points, spin-polarised): 30 s on 16 vCPUs (AMD EPYC 9R45)."]}}